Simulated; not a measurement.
{"formula": "Ti4MoC5", "space_group": "R-3m", "property": "plasma frequency and Fermi velocity", "method": {"name": "r²SCAN", "program": "The DFT code and BoltzTraP2 26.3.1", "known_error": "In our tests on 28 metals, its plasma frequencies missed the measured ones by 13% in the median and were mostly too high, most of all in the magnets Fe and FeSn, at 1.7 and 2.6 times the measured."}, "notes": ["BoltzTraP2 interpolated the bands from 228 irreducible k-points. The sums over the Fermi surface are at 300 K, without spin–orbit coupling. The plasma frequency is Drude's, unscreened. All electrons are taken to have one mean free path λ, which isn't calculated. Correlations that make electrons heavier are left out."], "structure": {"cell": {"a": 3.056, "c": 37.658}, "sites": [["Ti", "6c", 0, 0, 0.1997], ["Ti", "6c", 0, 0, 0.4005], ["Mo", "3a", 0, 0, 0], ["C", "3b", 0, 0, 0.5], ["C", "6c", 0, 0, 0.0999], ["C", "6c", 0, 0, 0.2998]], "relaxed_in": "r²SCAN", "starting_structure": "a calculated one, made by putting other elements into a structure from the Materials Project or the Crystallography Open Database and relaxing it with the learned potential PET-OMat"}, "values": {"plasma_frequency_eV": 3.73, "rms_fermi_velocity_1e5_m_per_s": 5.14, "resistivity_times_mean_free_path_1e-16_ohm_m2": 19.4, "lowest_plasma_frequency_eV": 3.46, "highest_plasma_frequency_eV": 3.86, "resistivity_times_mean_free_path_along_best_axis_1e-16_ohm_m2": 17.7, "resistivity_times_mean_free_path_along_worst_axis_1e-16_ohm_m2": 24.0}, "ground_state": {"method": "r²SCAN", "program": "dft", "energy_above_hull_meV_per_atom": 48, "magnetic_order": "none"}, "notes_on_the_results": {"notes": ["The plasma frequency is 3.86 eV in the ab plane and 3.46 along c, with a root mean square of 3.73.", "The resistivity times λ is 17.7 × 10⁻¹⁶ Ω m² in the ab plane and 24.0 along c, with a harmonic mean of 19.4."]}, "run_times": {"this_property": ["r²SCAN single point with band energies (10 atoms, 578 k-points, bands at 72 k-points): 12 s on 4 vCPUs (AMD EPYC).", "r²SCAN single point with band energies, 2 runs (10 atoms, 578 k-points): 8 s (bands at 228 k-points) and 8 s (bands at 320 k-points) on 16 vCPUs (AMD EPYC).", "BoltzTraP2, band interpolation and Boltzmann transport, 2 runs (10 atoms, 4 bands): 4 s (72 irreducible k-points) and 5 s (228 irreducible k-points) on 4 vCPUs (Intel Xeon).", "Together these used 5.7 vCPU-minutes."]}}